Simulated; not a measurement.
{"series": "Wet etching by peracetic acid, as an oxidant, with 3 further water molecules: Ge–SiH₃, with H or OH on the centre", "what_changes": "the number of OH groups on the centre", "about": "These values are gathered from the members' own records, and the series may have further members that aren't given here. A pair of members is compared in the methods that have both. The methods disagree on it if two put it in opposite orders, each by more than any stated margin, and it's otherwise too close to tell if one is within that margin. Signs are counted likewise. A percentage is null where the mean size is within the margin. Agreement between methods doesn't show that they're right.", "quantities": [{"quantity": "the free-energy barrier at 25 °C, in kJ/mol, as the largest rise from the separate reactants, their complex or an intermediate", "methods_and_checks": ["Each cluster is a free molecule, whose name gives the bond that breaks after a dash, or as atoms 1 and 2 of its SMILES, and one step's rate isn't a film's etch rate. The functionals' values are def2-TZVPD single points by PySCF 2.15.1, in SMD water unless another continuum is named, on B3LYP-D4's structures, which a learned potential proposed, and with B3LYP-D4's vibrations. Any CCSD(T) is Psi4 1.11's DLPNO, with MP2's correction to the basis limit and ωB97M-V's solvation. The separate reactants are the cluster alone, and the etchant with its waters, each at 1 mol/L but for water, which is pure. Every method's barrier is along the path whose top is the lowest found by ωB97M-V, though it may start from a minimum beside that path, and every method's highest free energy is on that same path, which needn't be the lowest by the other methods. These calculations missed their check against measurements. ωB97M-V's barriers are 13 kJ/mol (17%) off on average for molecules in water, and order 49 of 53 clearly different pairs rightly, but its differences are about as far off as the measured ones are large. Against films' etch rates it's 27 kJ/mol (30%) off for Si, Ge and their compounds, and 44 (54%) too low for metals' oxides. It orders only 24 of 35 clear pairs of films rightly, and wrongly makes nitride faster than silica in dilute HF, and Ge slower than Si in H₂O₂.", "In our oxidations by peroxides, ωB97M-V is on average 14 kJ/mol (about 12% of the barrier) above CCSD(T) at 100 highest saddles whose O–O is over 1.7 Å, by up to 49, but on average level with it at 292 shorter ones. So a barrier with a long O–O is probably too high, and its choice between two mechanisms with unlike O–O lengths is unreliable.", "The products' complex is the lowest oxidised form that was found, which may lie further steps beyond the last saddle."], "members": [{"member": "GeH₃–SiH₃", "note": "Oxidation in one step.", "ωB97M-V": 113.8, "PBE0-D3(BJ)": 100.3, "r²SCAN-D4": 72.4, "LC-ωPBE-D3(BJ)": 131.8, "ωB97M-V in C-PCM": 129.2}, {"member": "GeH₂(OH)–SiH₃", "note": "Oxidation in several steps.", "ωB97M-V": 79.5, "PBE0-D3(BJ)": 73.5, "r²SCAN-D4": 66.9, "LC-ωPBE-D3(BJ)": 101.7, "ωB97M-V in C-PCM": 81.4}, {"member": "Ge(OH)₃–SiH₃", "note": "Oxidation in several steps.", "ωB97M-V": 66.6, "PBE0-D3(BJ)": 60.5, "r²SCAN-D4": 49.4, "LC-ωPBE-D3(BJ)": 77.4, "ωB97M-V in C-PCM": 73.3}], "agreement": {"margin": 4.0, "all methods": {"on_each_member's_sign": {"agree": 3, "disagree": 0}, "on_each_pair's_order": {"agree": 3, "disagree": 0}}, "PBE0-D3(BJ) against ωB97M-V": {"on_each_member's_sign": {"agree": 3, "disagree": 0}, "on_each_pair's_order": {"agree": 3, "disagree": 0}, "mean_difference": -8.53, "mean_absolute_difference_as_percent_of_the_mean_size": 9.8, "mean_absolute_difference_in_changes_between_members_as_percent_of_their_mean_size": 15.9}, "r²SCAN-D4 against ωB97M-V": {"on_each_member's_sign": {"agree": 3, "disagree": 0}, "on_each_pair's_order": {"agree": 3, "disagree": 0}, "mean_difference": -23.7, "mean_absolute_difference_as_percent_of_the_mean_size": 27.4, "mean_absolute_difference_in_changes_between_members_as_percent_of_their_mean_size": 61.0}, "LC-ωPBE-D3(BJ) against ωB97M-V": {"on_each_member's_sign": {"agree": 3, "disagree": 0}, "on_each_pair's_order": {"agree": 3, "disagree": 0}, "mean_difference": 17.0, "mean_absolute_difference_as_percent_of_the_mean_size": 19.6, "mean_absolute_difference_in_changes_between_members_as_percent_of_their_mean_size": 24.2}, "ωB97M-V in C-PCM against ωB97M-V": {"on_each_member's_sign": {"agree": 3, "disagree": 0}, "on_each_pair's_order": {"agree": 3, "disagree": 0}, "mean_difference": 8.0, "mean_absolute_difference_as_percent_of_the_mean_size": 9.2, "mean_absolute_difference_in_changes_between_members_as_percent_of_their_mean_size": 28.6}}}, {"quantity": "the path's highest free energy above the separate reactants at 25 °C, in kJ/mol", "methods_and_checks": ["Each cluster is a free molecule, whose name gives the bond that breaks after a dash, or as atoms 1 and 2 of its SMILES, and one step's rate isn't a film's etch rate. The functionals' values are def2-TZVPD single points by PySCF 2.15.1, in SMD water unless another continuum is named, on B3LYP-D4's structures, which a learned potential proposed, and with B3LYP-D4's vibrations. Any CCSD(T) is Psi4 1.11's DLPNO, with MP2's correction to the basis limit and ωB97M-V's solvation. The separate reactants are the cluster alone, and the etchant with its waters, each at 1 mol/L but for water, which is pure. Every method's barrier is along the path whose top is the lowest found by ωB97M-V, though it may start from a minimum beside that path, and every method's highest free energy is on that same path, which needn't be the lowest by the other methods. These calculations missed their check against measurements. ωB97M-V's barriers are 13 kJ/mol (17%) off on average for molecules in water, and order 49 of 53 clearly different pairs rightly, but its differences are about as far off as the measured ones are large. Against films' etch rates it's 27 kJ/mol (30%) off for Si, Ge and their compounds, and 44 (54%) too low for metals' oxides. It orders only 24 of 35 clear pairs of films rightly, and wrongly makes nitride faster than silica in dilute HF, and Ge slower than Si in H₂O₂.", "In our oxidations by peroxides, ωB97M-V is on average 14 kJ/mol (about 12% of the barrier) above CCSD(T) at 100 highest saddles whose O–O is over 1.7 Å, by up to 49, but on average level with it at 292 shorter ones. So a barrier with a long O–O is probably too high, and its choice between two mechanisms with unlike O–O lengths is unreliable.", "The products' complex is the lowest oxidised form that was found, which may lie further steps beyond the last saddle."], "members": [{"member": "GeH₃–SiH₃", "ωB97M-V": 113.8, "PBE0-D3(BJ)": 100.3, "r²SCAN-D4": 72.4, "LC-ωPBE-D3(BJ)": 131.8, "ωB97M-V in C-PCM": 129.2}, {"member": "GeH₂(OH)–SiH₃", "ωB97M-V": 79.5, "PBE0-D3(BJ)": 73.5, "r²SCAN-D4": 66.9, "LC-ωPBE-D3(BJ)": 101.7, "ωB97M-V in C-PCM": 81.4}, {"member": "Ge(OH)₃–SiH₃", "ωB97M-V": 66.6, "PBE0-D3(BJ)": 60.5, "r²SCAN-D4": 49.4, "LC-ωPBE-D3(BJ)": 77.4, "ωB97M-V in C-PCM": 73.3}], "agreement": {"margin": 4.0, "all methods": {"on_each_member's_sign": {"agree": 3, "disagree": 0}, "on_each_pair's_order": {"agree": 3, "disagree": 0}}, "PBE0-D3(BJ) against ωB97M-V": {"on_each_member's_sign": {"agree": 3, "disagree": 0}, "on_each_pair's_order": {"agree": 3, "disagree": 0}, "mean_difference": -8.53, "mean_absolute_difference_as_percent_of_the_mean_size": 9.8, "mean_absolute_difference_in_changes_between_members_as_percent_of_their_mean_size": 15.9}, "r²SCAN-D4 against ωB97M-V": {"on_each_member's_sign": {"agree": 3, "disagree": 0}, "on_each_pair's_order": {"agree": 3, "disagree": 0}, "mean_difference": -23.7, "mean_absolute_difference_as_percent_of_the_mean_size": 27.4, "mean_absolute_difference_in_changes_between_members_as_percent_of_their_mean_size": 61.0}, "LC-ωPBE-D3(BJ) against ωB97M-V": {"on_each_member's_sign": {"agree": 3, "disagree": 0}, "on_each_pair's_order": {"agree": 3, "disagree": 0}, "mean_difference": 17.0, "mean_absolute_difference_as_percent_of_the_mean_size": 19.6, "mean_absolute_difference_in_changes_between_members_as_percent_of_their_mean_size": 24.2}, "ωB97M-V in C-PCM against ωB97M-V": {"on_each_member's_sign": {"agree": 3, "disagree": 0}, "on_each_pair's_order": {"agree": 3, "disagree": 0}, "mean_difference": 8.0, "mean_absolute_difference_as_percent_of_the_mean_size": 9.2, "mean_absolute_difference_in_changes_between_members_as_percent_of_their_mean_size": 28.6}}}, {"quantity": "the free energy of the whole reaction with the neutral reagent, between separate molecules with no explicit water at 25 °C, in kJ/mol", "methods_and_checks": ["Each cluster is a free molecule, whose name gives the bond that breaks after a dash, or as atoms 1 and 2 of its SMILES, and one step's rate isn't a film's etch rate. The functionals' values are def2-TZVPD single points by PySCF 2.15.1, in SMD water unless another continuum is named, on B3LYP-D4's structures, which a learned potential proposed, and with B3LYP-D4's vibrations. Any CCSD(T) is Psi4 1.11's DLPNO, with MP2's correction to the basis limit and ωB97M-V's solvation. The separate reactants are the cluster alone, and the etchant with its waters, each at 1 mol/L but for water, which is pure.", "Against eight measured equilibria, ωB97M-V's net reactions are 28 kJ/mol (109%) too favourable for the four in which HF replaces a borate's OH, and 6 (47%) off on average for the rest."], "members": [{"member": "GeH₃–SiH₃", "ωB97M-V": -430.6, "PBE0-D3(BJ)": -406.8, "r²SCAN-D4": -410.4, "LC-ωPBE-D3(BJ)": -424.8, "CCSD(T)": -434.7, "ωB97M-V in C-PCM": -425.8}, {"member": "GeH₂(OH)–SiH₃", "ωB97M-V": -454.2, "PBE0-D3(BJ)": -430.9, "r²SCAN-D4": -436.2, "LC-ωPBE-D3(BJ)": -448.9, "CCSD(T)": -459.7, "ωB97M-V in C-PCM": -450.5}, {"member": "Ge(OH)₃–SiH₃", "ωB97M-V": -448.2, "PBE0-D3(BJ)": -426.0, "r²SCAN-D4": -430.7, "LC-ωPBE-D3(BJ)": -445.7, "CCSD(T)": -455.0, "ωB97M-V in C-PCM": -449.2}], "agreement": {"margin": 4.0, "all methods": {"on_each_member's_sign": {"agree": 3, "disagree": 0}, "on_each_pair's_order": {"agree": 2, "disagree": 0, "too_close_to_tell": 1}}, "PBE0-D3(BJ) against ωB97M-V": {"on_each_member's_sign": {"agree": 3, "disagree": 0}, "on_each_pair's_order": {"agree": 3, "disagree": 0}, "mean_difference": 23.1, "mean_absolute_difference_as_percent_of_the_mean_size": 5.2, "mean_absolute_difference_in_changes_between_members_as_percent_of_their_mean_size": 6.8}, "r²SCAN-D4 against ωB97M-V": {"on_each_member's_sign": {"agree": 3, "disagree": 0}, "on_each_pair's_order": {"agree": 3, "disagree": 0}, "mean_difference": 18.6, "mean_absolute_difference_as_percent_of_the_mean_size": 4.2, "mean_absolute_difference_in_changes_between_members_as_percent_of_their_mean_size": 11.4}, "LC-ωPBE-D3(BJ) against ωB97M-V": {"on_each_member's_sign": {"agree": 3, "disagree": 0}, "on_each_pair's_order": {"agree": 2, "disagree": 0, "too_close_to_tell": 1}, "mean_difference": 4.53, "mean_absolute_difference_as_percent_of_the_mean_size": 1.0, "mean_absolute_difference_in_changes_between_members_as_percent_of_their_mean_size": 14.0}, "CCSD(T) against ωB97M-V": {"on_each_member's_sign": {"agree": 3, "disagree": 0}, "on_each_pair's_order": {"agree": 3, "disagree": 0}, "mean_difference": -5.47, "mean_absolute_difference_as_percent_of_the_mean_size": 1.2, "mean_absolute_difference_in_changes_between_members_as_percent_of_their_mean_size": 11.4}, "ωB97M-V in C-PCM against ωB97M-V": {"on_each_member's_sign": {"agree": 3, "disagree": 0}, "on_each_pair's_order": {"agree": 2, "disagree": 0, "too_close_to_tell": 1}, "mean_difference": 2.5, "mean_absolute_difference_as_percent_of_the_mean_size": 0.7, "mean_absolute_difference_in_changes_between_members_as_percent_of_their_mean_size": 24.6}}}]}